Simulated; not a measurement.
{"formula": "Zr4Ga3Ge", "space_group": "Pmm2", "property": "optical response and colour of a metal", "method": {"name": "r²SCAN", "program": "dft", "known_error": "In our tests on 21 metals, its reflectance near 633 nm missed the measured one by 4 percentage points in the median, but by 19 to 28 in copper, TiN and AuAl₂, and in an earlier test by 38 in VN."}, "notes": ["The spectrum is that of independent particles, without local fields or spin–orbit coupling. The free electrons' damping isn't calculated, but taken as 0.1 eV. The transitions between bands are smeared by 0.1 eV, and their lifetimes, which would smooth peaks and dips, are left out.", "A reflectance is a flat surface's at normal incidence, and the colour is that of its mirror reflection in daylight. They and ε are means over polarisations. The film is free-standing and has that mean ε, and the sunlight is AM1.5G. The sphere is far smaller than the wavelength, and a value for a range is a mean over photon energy.", "The lowest plasmon is taken as the first energy at which ε₁ rises through zero with an ε₂ under 2, or under 5 if that zero is sharp. The strongest peak of energy loss can lie far higher. Over 8 eV ε₁ often grazes zero, so the plasmon can be many eV wide, and another zero could have counted. Its energy hasn't been tested against measurement."], "values": {"unscreened_plasma_energy_of_free_electrons_eV": 3.9, "least_unscreened_plasma_energy_over_polarisations_eV": 2.84, "polarisation_of_plasmon_and_onset": "along a", "lowest_plasmon_eV": 16.25, "interband_onset_eV": null, "reflectance_percent": {"450 nm": 43, "550 nm": 46, "633 nm": 47, "650 nm": 48}, "permittivity_at_633_nm": {"ε1": 5.4, "ε2": 17}, "interband_ε2": {"0.5 eV": 22, "0.75 eV": 25, "1 eV": 21, "1.25 eV": 17, "1.5 eV": 17, "2 eV": 17, "3 eV": 13, "5 eV": 11}, "colour_CIELAB": {"L*": 74, "a*": 0, "b*": 3, "C*": 3}, "sunlight_absorbed_by_an_opaque_piece_percent": 50, "daylight_through_a_10_nm_film_percent": 28, "width_of_hyperbolic_range_eV": 0.0, "absorption_of_a_small_sphere_in_water_um2_per_um3": {"400 to 700 nm": 14, "700 to 1350 nm": 6.5}, "mean_interband_ε2_from_800_to_2500_nm": 21}, "structure": {"cell": {"a": 3.838, "b": 3.901, "c": 10.196}, "sites": [["Zr", "1a", 0, 0, 0], ["Zr", "1b", 0, 0.5, 0.5007], ["Zr", "1c", 0.5, 0, 0.2853], ["Zr", "1d", 0.5, 0.5, 0.7875], ["Ga", "1a", 0, 0, 0.7247], ["Ga", "1b", 0, 0.5, 0.2292], ["Ga", "1c", 0.5, 0, 0.5626], ["Ge", "1d", 0.5, 0.5, 0.0608]], "relaxed_in": "r²SCAN", "starting_structure": "a calculated one, made by putting other elements into a structure from the Materials Project or the Crystallography Open Database and relaxing it with the learned potential PET-OMat"}, "ground_state": {"method": "r²SCAN", "program": "dft", "energy_above_hull_meV_per_atom": 0, "magnetic_order": "none"}, "notes_on_the_results": {"notes": ["The free electrons' plasma energy is 3.90 eV (5.2 along a, 2.8 along b and 3.3 along c). The plasmon is given for light polarised along a, where the crystal conducts best. That polarisation's ε₁ first rises through zero at 1.31 eV, but with an ε₂ of 15 that is too damped to count as a plasmon. The lowest zero that is sharp, or has little loss, is the plasmon at 16.25 eV.", "Up to 8 eV, the mean ε₂ of the transitions between bands has a local peak of 13 at 6.3 eV. For light polarised along a, the ε₂ of the transitions between bands is already over 1 at 0.3 eV, the lowest energy that is looked at, so no onset is given. A clear window, in which it stays under 1 just above the plasmon, is looked for only where the plasmon lies under 5 eV.", "At 633 nm, depending on the polarisation, it reflects 44% along a, 48% along b and 50% along c, a contrast of 5 points by the unrounded values.", "The absorption of a small sphere of it in water has no strong, clear peak between 0.5 and 5 eV, but rises to 37 μm² per μm³ by 5 eV. The sphere's plasmon needs ε₁ near −3.5 and a small ε₂.", "From 0.51 eV to 1.30 eV, ε₁ is negative for one polarisation and positive for another, and that is the widest of several such stretches. But to count as hyperbolic it has to be larger in size than ε₂ in both, and no such range is 0.05 eV wide. Within that stretch it comes nearest at 1.00 eV, where ε is −8.0 + 15i along a, 9.3 + 24i along b and −2.9 + 30i along c."]}, "run_times": {"this_property": ["r²SCAN single point with independent-particle optics (8 atoms, 384 k-points, 65 empty bands, k·p interpolation between the k-points): 55 min on 4 vCPUs (AMD EPYC)."]}}